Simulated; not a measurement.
{"formula": "FeAs4", "space_group": "C222_1", "property": "point defect", "of": {"defect": "As vacancy", "site": ["As", "8c", 0.2189, 0.4772, 0.7022]}, "method": {"name": "r²SCAN supercell at one k-point, searched from several starting structures in PBEsol, corrected for its size, and set against HSE06's band edges", "program": "VASP 6.6.1, with our DFT code for the band edges and the permittivity, our DFT code for the search for higher spins, and pydefect 0.10.1 for the correction"}, "notes": ["The remaining notes are on the crystal's structure and ground state.", "r²SCAN puts the magnetic metals Cr, Fe and Co too low in energy beside many of their compounds, so one that has been made can seem unstable, most of all where that element is among its competing phases."], "caution": "Some of these results are doubtful; see the notes after them.", "values": {"host_band_gap_eV": 1.5, "stable_charges": null, "transition_levels": [{"charges": "+1/-1", "above_valence_band_eV": null, "below_conduction_band_eV": null}, {"charges": "-1/-2", "above_valence_band_eV": 1.07, "below_conduction_band_eV": 0.43}, {"charges": "-2/-3", "above_valence_band_eV": 1.22, "below_conduction_band_eV": 0.27}], "formation_energy_with_fermi_level_at_valence_band_top_eV": {"+1": null, "-1": 2.48, "-2": 3.55, "-3": 4.78}, "formation_energy_with_fermi_level_in_mid_gap_eV": 1.73, "growth_for_these_energies": {"favours_the_defect": "most", "chemical_potentials_from_elements_at_0_K_eV": {"As": 0.0}, "in_equilibrium_with": ["the phases into which the crystal would decompose, in its place", "elemental As"]}, "unpaired_electrons": {"+1": 2, "-1": 0, "-2": 1, "-3": 2}}, "structure": {"cell": {"a": 5.389, "b": 10.97, "c": 5.931}, "sites": [["Fe", "4b", 0, 0.1787, 0.25], ["As", "8c", 0.1815, 0.1881, 0.6242], ["As", "8c", 0.2189, 0.4772, 0.7022]], "relaxed_in": "r²SCAN", "starting_structure": "a calculated one from the Alexandria database"}, "ground_state": {"method": "r²SCAN", "program": "our DFT code", "energy_above_hull_meV_per_atom": 30, "magnetic_order": "none"}, "notes_on_the_results": {"notes": ["Charges from +3 to −3 were calculated, in a supercell of 60 atoms whose images lie 11.0 Å apart. There, at one mean-value k-point, away from Γ, VASP relaxed 21 defect structures with PBEsol, and then, with r²SCAN, the best at each charge that the defect held. A relaxation stops, often at its first step in the second functional, once it is predicted to gain under 4 meV more in the first or 8 meV in the second, and that gain is counted. One that runs out of steps may have up to 50 meV left. The size correction (after Kumagai and Oba) uses a static permittivity of 28 to 33 by axis. Of two sites it is on the one that is lowest at a charge of +1, by 0.94 eV in PBEsol. Its other charges were started only there, and on another site its levels may differ.", "Aligned by the mean electrostatic potential, HSE06's valence-band top lies 0.59 eV below r²SCAN's, and its conduction-band bottom 0.36 eV above r²SCAN's, whose gap is 0.55 eV with the supercell's settings. Unless it is said below, a deep level stays put while those edges move, so its depth changes by that edge's shift.", "At a charge of +1 the hole has a wide orbital made of the band's own states, so that hole's energy is counted from the valence-band top, and moves with it from r²SCAN to HSE06.", "At a charge of +1, with two unpaired electrons and 59% of the atoms' spin on two Fe, its nearest Fe (at first 2.30 Å away) moves by under 0.05 Å on average, and its 3 nearest As (at first 2.43 to 2.59 Å away) move by up to 0.3 Å outwards and 0.3 Å inwards. At a charge of −1, its nearest Fe (at first 2.30 Å away) moves about 0.05 Å outwards, and its 3 nearest As (at first 2.43 to 2.59 Å away) move by up to 0.3 Å outwards and 0.3 Å inwards. At a charge of −2, with one unpaired electron and 65% of the atoms' spin on one Fe, its nearest Fe (at first 2.30 Å away) moves about 0.05 Å outwards, and its 3 nearest As (at first 2.43 to 2.59 Å away) move by up to 0.3 Å outwards and 0.3 Å inwards. At a charge of −3, with two unpaired electrons and 44% of the atoms' spin on one Fe, its nearest Fe (at first 2.30 Å away) moves about 0.05 Å outwards, and its 3 nearest As (at first 2.43 to 2.59 Å away) move by up to 0.2 Å outwards and 0.4 Å inwards.", "These energies put the crystal 30 meV per atom above its competing phases of other formulas, so it is taken as level with them, which narrows the chemical potentials' range or fixes them.", "Where a closed shell's last filled and first empty orbitals lay close in energy and were at least partly localised, our DFT code relaxed it in r²SCAN both without spin and as a triplet. For the charge of +1, where they lay 0.24 eV apart, the triplet was then relaxed in VASP too, and there it lies 0.68 eV lower than the closed shell once the spread carriers have moved with the band edges (0.10 eV lower before), and so takes its place. For the charge of −3, where they lay 0.26 eV apart, the triplet was then relaxed in VASP too, and there it lies 0.93 eV lower than the closed shell once the spread carriers have moved with the band edges (0.22 eV lower before), and so takes its place. No state with opposed spins and no net moment was sought.", "The following capture's numbers are only for information, and aren't settled, since the energy of one of its two charges isn't. At a charge of +1 the defect can capture an electron from the conduction-band bottom, which frees 0.92 eV. The atoms then move, and give 0.14 eV to phonons, so the emission peaks at 0.78 eV. By the forces that set off that motion, the phonons' mean energy is 24 meV, and so the Huang–Rhys factor is 5.9. That makes the band 0.14 eV wide at half its height in the cold, and 0.21 eV at 300 K. The two states' parabolas cross 1.1 eV up, which is the classical barrier to capture without light. Any error in HSE06's gap passes into these energies. This capture is at the level (+1/0), 0.58 eV above the valence-band top and 0.92 eV below the conduction-band bottom. That isn't among the levels above, since the state at a charge of 0 seems to miss being stable by 0.17 eV (which isn't settled) where it comes nearest. In that state, with one unpaired electron and 31% of the atoms' spin on one Fe, its nearest Fe (at first 2.30 Å away) moves by under 0.05 Å on average, and its 3 nearest As (at first 2.43 to 2.59 Å away) move by up to 0.3 Å outwards and 0.2 Å inwards. Stiff modes rule the phonons' mean energy, so the Huang–Rhys factor is a lower bound. In our tests in GaN, this method's emission peaks were 0.15 to 0.9 eV too low.", "This method has missed carriers that trap themselves on low-spin Co in its oxides, so it may miss one on Fe here, and a level near a band edge may in truth be deeper. That near the conduction-band bottom, and at so high a charge, (−2/−3) may not lie in the gap at all, given the error of the correction for the cell's size.", "This method gives each carrier all of its band edge's move from r²SCAN to HSE06, or none of it, though a carrier may really take a part. Carriers in a wide orbital are given all of it, which raises the calculated state by 0.6 eV at a charge of +1 and 0.6 eV at 0, and may be too much. So the energy at a charge of +1 or 0 turns on that, and isn't settled. That leaves the list of stable charges and the level (+1/−1) unsettled.", "These numbers aren't settled, and are only for information. The charges that came out stable are +1, −1, −2 and −3. With the Fermi level at the valence-band top, the formation energy came out at 1.66 eV at a charge of +1 and 2.23 eV at 0. Counted from the valence-band top, the runs put the level (+1/−1) at 0.41 eV.", "The level (−2/−3) lies inside r²SCAN's own conduction band, and would leave the gap if it moved with that edge to HSE06's. The charge −2 is stable by only 0.08 eV, which is within this method's error, so it may not be stable at all. Each charge's spin was chosen at a k-point that splits degenerate levels, and in PBEsol unless another came close there or a triplet was run as above, so a higher one may be the true one. HSE06 may make the gap of a non-magnetic compound of Fe far too wide, as it does pyrite's by over 1 eV, so levels may lie nearer one edge or both than is given. The edges' error also passes into the formation energies of charged states, and of those with a shallow or localised carrier.", "The remaining notes are on the crystal's structure and ground state.", "Another structure of this formula, one built by analogy with a form of FeP₄, in space group C2/c, lies 13 meV per atom below the crystal.", "At its size, the gap in r²SCAN is typically 20 to 40% too narrow, by our tests, and can be under half the real one."], "on_the_method": {"known_error": "This sort of defect wasn't checked systematically, but donors' levels deeper than 0.1 eV were 0.4 eV from measured ones on average, and anion vacancies' 0.6 eV; formation energies were 0.5 eV off for Schottky and Frenkel pairs, nearly all in halides, and a like calculation of neutral oxygen vacancies was 0.8 eV off."}}, "run_times": {"this_property": ["Our DFT code, r²SCAN single point (10 atoms, 72 k-points): 19 s on 4 vCPUs (Intel Xeon).", "Our DFT code, HSE06 single point with band energies (10 atoms, 90 k-points, bands at 10 k-points): 3.8 min on 16 vCPUs (Intel Xeon).", "Our DFT code, r²SCAN single point with band energies (10 atoms, 135 k-points, bands at 4 k-points): 19 s on 4 vCPUs (Intel Xeon).", "Our DFT code, r²SCAN DFPT Γ-point phonons, permittivity and Born charges with their ground state (10 atoms, 240 k-points, further k-points of its own for the field's response): 72 s on 16 vCPUs (Intel Xeon).", "pydefect, finite-size charge corrections, 28 runs: 1 to 4 s each on 4 vCPUs, summing to 70 s.", "Our DFT code, r²SCAN relaxation of a supercell's atoms, to compare its spins, 4 runs (59 atoms, 1 k-point): from 91 s (3 steps) to 9.8 min (spin-polarised, 5 steps) on 4 vCPUs (Intel Xeon), summing to 18 min.", "Its runs, timed or not, include those on the perfect crystal, and any on an element, but not those behind its hull of competing phases."]}}